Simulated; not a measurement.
{"formula": "Al2CrF9", "space_group": "P-3m1", "property": "phonon spectrum", "method": {"name": "harmonic phonons by finite displacements in r²SCAN+U", "program": "Our DFT code for the forces and phonopy 4.13 for the interpolation, with our own scripts for the force constants and sums", "known_error": "In our tests of r²SCAN, 11 of 136 crystals with a measured structure had an imaginary mode, and in 7 crystals whose lowest mode was at 20i to 73i cm⁻¹, VASP's lay within 9 cm⁻¹ of it."}, "notes": ["The force constants are from frozen waves at 6 distinct wavevectors, on a superlattice that is at least 10 Å across.", "Its magnetic state has less symmetry than its space group, as has any distortion that comes with it, which can split modes, and where it makes two kinds of one named point, the softer is listed.", "The LO–TO splitting is from Born charges and ε∞ found by perturbation theory in our DFT code with PBEsol+U, on the crystal as relaxed in PBEsol+U, with a U of 2.8 eV on Cr, so the longitudinal modes and the highest frequency are less sure than the rest.", "The optical frequencies at Γ are without the shift of the longitudinal modes.", "The zone's boundary is listed only where a wave doubles the cell.", "The dispersion's lines are in the reciprocal axes of the conventional cell, and run from Γ up to the wave that doubles the primitive cell. A point with * is interpolated, which is least sure for the lowest branches, and can make a real mode imaginary. At ζ = 0 the longitudinal modes have their shift for that direction. The moments make some equivalent directions unlike. Each line is only one of those, and its indices don't say which.", "A negative frequency is an imaginary one.", "The remaining notes are on the crystal's structure and ground state.", "In our tests on five chlorides and bromides, the gap in r²SCAN with a U was up to 1.5 eV too narrow. We have tested no fluoride, whose gap may be several eV too narrow.", "r²SCAN+U can choose the wrong magnetic order, or give one to a crystal that really has none."], "caution": "Some of these results are doubtful; see the notes after them.", "structure": {"cell": {"a": 5.18, "c": 6.367}, "sites": [["Al", "2d", "1/3", "2/3", 0.3407], ["Cr", "1a", 0, 0, 0], ["F", "3f", 0.5, 0, 0.5], ["F", "6i", 0.1711, 0.8289, 0.1753]], "relaxed_in": "r²SCAN+U (U = 1 eV on Cr)", "starting_structure": "a calculated one, made by putting other elements into a structure from the Materials Project or the Crystallography Open Database and relaxing it with the learned potential PET-OMat"}, "values": {"has_imaginary_modes": true, "most_imaginary_frequency_cm-1": -72, "most_imaginary_at": "A", "highest_frequency_cm-1": 785, "optical_frequencies_at_gamma_cm-1": [85, 90, 90, 92, 98, 98, 216, 216, 219, 285, 285, 291, 297, 297, 303, 321, 325, 325, 400, 400, 439, 466, 466, 486, 527, 528, 593, 593, 628, 631, 631, 731, 757], "highest_longitudinal_frequency_at_gamma_cm-1": 785, "frequencies_at_zone_boundary_cm-1": {"A": [-72, -71, -71, 120, 120, 135, 135, 167, 191, 193, 202, 230, 230, 240, 240, 311, 311, 332, 333, 333, 365, 365, 366, 432, 508, 508, 512, 512, 514, 585, 585, 635, 635, 720, 771, 781], "M": [-71, 127, 144, 146, 154, 159, 172, 210, 212, 214, 216, 220, 231, 232, 267, 272, 273, 277, 306, 329, 335, 351, 376, 432, 507, 509, 531, 531, 559, 584, 607, 623, 633, 694, 737, 756], "L": [90, 93, 117, 119, 141, 152, 155, 160, 216, 218, 220, 242, 253, 264, 275, 276, 280, 285, 288, 309, 324, 345, 406, 436, 478, 497, 528, 568, 574, 595, 605, 625, 628, 660, 730, 754]}, "dispersion_cm-1": {"(ζ, 0, 0)": {"ζ = 0": [0, 0, 0, 85, 90, 90, 92, 98, 98, 216, 216, 219, 285, 285, 291, 297, 303, 321, 322, 325, 341, 400, 429, 439, 466, 466, 486, 528, 529, 593, 593, 628, 631, 731, 757, 785], "ζ = 1/4*": [-33, 88, 97, 104, 116, 135, 148, 154, 154, 203, 222, 229, 261, 266, 272, 295, 297, 314, 314, 318, 331, 369, 382, 409, 492, 512, 529, 533, 539, 589, 590, 629, 632, 716, 739, 775], "ζ = 1/2": [-71, 127, 144, 146, 154, 159, 172, 210, 212, 214, 216, 220, 231, 232, 267, 272, 273, 277, 306, 329, 335, 351, 376, 432, 507, 509, 531, 531, 559, 584, 607, 623, 633, 694, 737, 756]}, "(ζ, ζ, 0)": {"ζ = 0": [0, 0, 0, 85, 90, 90, 92, 98, 98, 216, 216, 219, 285, 285, 291, 297, 303, 321, 322, 325, 341, 400, 429, 439, 466, 466, 486, 528, 529, 593, 593, 628, 631, 731, 757, 785], "ζ = 1/3*": [94, 95, 95, 148, 148, 170, 199, 212, 214, 214, 225, 227, 227, 231, 231, 268, 268, 280, 312, 312, 312, 411, 430, 430, 489, 489, 504, 530, 568, 568, 627, 627, 628, 727, 727, 731], "ζ = 1/2": [-71, 127, 144, 146, 154, 159, 172, 210, 212, 214, 216, 220, 231, 232, 267, 272, 273, 277, 306, 329, 335, 351, 376, 432, 507, 509, 531, 531, 559, 584, 607, 623, 633, 694, 737, 756]}, "(0, 0, ζ)": {"ζ = 0": [0, 0, 0, 85, 90, 90, 92, 98, 98, 216, 216, 219, 285, 285, 291, 297, 297, 320, 325, 325, 360, 400, 400, 452, 466, 466, 486, 527, 528, 593, 593, 631, 631, 731, 757, 785], "ζ = 1/4*": [-40, -30, -29, 75, 75, 102, 132, 132, 142, 212, 220, 220, 259, 265, 265, 304, 304, 328, 330, 330, 363, 382, 382, 440, 483, 483, 502, 525, 525, 589, 589, 633, 633, 725, 764, 784], "ζ = 1/2": [-72, -71, -71, 120, 120, 135, 135, 167, 191, 193, 202, 230, 230, 240, 240, 311, 311, 332, 333, 333, 365, 365, 366, 432, 508, 508, 512, 512, 514, 585, 585, 635, 635, 720, 771, 781]}}, "density_of_states": {"bin_width_cm-1": 40, "percent_of_modes": [1, 2, 5, 9, 6, 10, 8, 11, 5, 3, 4, 0, 5, 7, 5, 7, 0, 3, 4, 1], "percent_imaginary": 1.4}, "mean_frequency_cm-1": null, "zero_point_energy_meV_per_atom": null, "vibrational_entropy_J_per_K_mol_atoms": null, "isochoric_heat_capacity_J_per_K_mol_atoms": null}, "ground_state": {"method": "r²SCAN+U", "program": "our DFT code", "energy_above_hull_meV_per_atom": 25, "magnetic_order": "antiferromagnetic"}, "notes_on_the_results": {"notes": ["There are imaginary modes at 3 of the 6 wavevectors that were calculated. The lowest calculated mode is 72i cm⁻¹ at A. It has 100% of its kinetic energy on F, and moves the atoms mostly perpendicular to c. F moves furthest. So the crystal would distort at 0 K, unless zero-point motion prevents it. Heat can make such a structure stable, which harmonic phonons can't show.", "The sums over the modes don't count as values, since they need every mode to be real. With every imaginary mode, which is 1.4% of all, taken as a real one of the same size, the sums over the zone give a mean frequency of 357 cm⁻¹, a zero-point energy of 66.4 meV per atom, and at 298 K an entropy of 19.5 and a heat capacity of 19.1 J/(K·mol of atoms). The lowest gap in the spectrum runs from 452 to 466 cm⁻¹.", "The forces are those of its calculated antiferromagnetic order at 0 K."]}, "run_times": {"this_property": ["Our DFT code, r²SCAN+U single point (24 atoms, 32 k-points, spin-polarised): 38 s on 4 vCPUs (Intel Xeon).", "Our DFT code, r²SCAN+U single point, 102 runs (spin-polarised): from 7 s (24 atoms, 32 k-points) to 23 s (48 atoms, 16 k-points) on 16 vCPUs, summing to 25 min.", "Our DFT code, PBEsol+U single point (24 atoms, 36 k-points, spin-polarised): 19 s on 4 vCPUs (Intel Xeon).", "Our DFT code, PBEsol+U single point (24 atoms, 120 k-points, spin-polarised): 11 s on 16 vCPUs (AMD EPYC).", "Our DFT code, PBEsol+U relaxation (24 atoms, 36 k-points, spin-polarised, 5 steps): 12 s on 16 vCPUs (AMD EPYC).", "Our DFT code, PBEsol+U single point with band energies, 2 runs (24 atoms, 120 k-points, spin-polarised): 17 s (bands at 31 k-points) and 19 s (bands at 94 k-points) on 16 vCPUs (AMD EPYC).", "Our DFT code, PBEsol+U DFPT permittivity and Born charges with their ground state (24 atoms, 36 k-points, further k-points of its own for the field's response, spin-polarised): 24 s on 16 vCPUs (AMD EPYC).", "phonopy, phonon spectrum and thermal properties from given force constants (12 atoms): 6 s on 4 vCPUs (AMD EPYC).", "phonopy, phonon density of states from given force constants (12 atoms): 4 s on 4 vCPUs (AMD EPYC).", "phonopy, phonon dispersion from given force constants (12 atoms): 2 s on 4 vCPUs (AMD EPYC).", "Together these used 7.2 vCPU-hours."]}}